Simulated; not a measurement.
{"formula": "MgMnSe2", "space_group": "P-4m2", "property": "phonon spectrum", "method": {"name": "harmonic phonons by finite displacements in r²SCAN+rVV10", "program": "The DFT code for the forces and phonopy 4.13 for the interpolation, with our own scripts for the force constants and sums", "known_error": "In our tests of r²SCAN on magnetic insulators, mostly with a U, the highest optical frequency at Γ, without any longitudinal shift, was typically 1% from the measured one and at worst 35% (17 crystals), and the entropy, which lacks the spins' part, up to 22% too low (4)."}, "notes": ["The force constants are from frozen waves at 7 distinct wavevectors, on a superlattice that is at least 11 Å across.", "The LO–TO splitting is from Born charges and ε∞ found by perturbation theory with PBEsol+U, on the crystal as relaxed in PBEsol+U, with a U of 3.9 eV on Mn, so the longitudinal modes and the highest frequency are less sure than the rest.", "The optical frequencies at Γ are without the shift of the longitudinal modes.", "The sums over the modes are given whether or not the crystal survives to each temperature, and leave out anharmonicity, thermal expansion and the spins' part.", "An instability between the calculated wavevectors could be missed, as could a weak one to a uniform strain.", "The Debye temperature is that of a Debye spectrum with the same mean frequency, and can lie far from the usual one, which rests on the sound waves.", "The dispersion's lines are in the reciprocal axes of the conventional cell, and run from Γ up to the wave that doubles the primitive cell. A point with * is interpolated, which is least sure for the lowest branches, and can make a real mode imaginary. At ζ = 0 the longitudinal modes have their shift for that direction.", "The remaining notes are on the crystal's structure and ground state.", "Without a U, the gap in r²SCAN+rVV10 of a compound with moments on an open d shell can be several times too narrow.", "r²SCAN+rVV10 can choose the wrong magnetic order, or give one to a crystal that really has none."], "structure": {"cell": {"a": 4.152, "c": 5.878}, "sites": [["Mg", "1a", 0, 0, 0], ["Mn", "1c", 0.5, 0.5, 0.5], ["Se", "2g", 0, 0.5, 0.255]], "relaxed_in": "r²SCAN+rVV10", "starting_structure": "a calculated one, made by putting other elements into a structure from the Materials Project or the Crystallography Open Database and relaxing it with the learned potential PET-OMat"}, "values": {"has_imaginary_modes": false, "highest_frequency_cm-1": 336, "optical_frequencies_at_gamma_cm-1": [72, 72, 173, 215, 219, 219, 275, 275, 297], "highest_longitudinal_frequency_at_gamma_cm-1": 333, "frequencies_at_zone_boundary_cm-1": {"R": [47, 48, 52, 53, 159, 166, 218, 218, 219, 276, 288, 297], "X": [52, 58, 85, 86, 139, 144, 216, 219, 227, 274, 290, 294], "Z": [53, 53, 60, 60, 105, 116, 218, 218, 241, 274, 274, 336], "M": [68, 70, 70, 75, 172, 178, 216, 216, 217, 275, 291, 291], "A": [81, 89, 89, 93, 162, 170, 210, 210, 222, 278, 283, 283]}, "dispersion_cm-1": {"(ζ, 0, 0)": {"ζ = 0": [0, 0, 0, 72, 72, 173, 215, 219, 231, 275, 297, 312], "ζ = 1/8*": [17, 27, 42, 72, 81, 171, 213, 219, 232, 275, 294, 310], "ζ = 1/4*": [32, 52, 70, 77, 97, 166, 212, 219, 231, 275, 289, 305], "ζ = 3/8*": [44, 65, 73, 90, 118, 157, 214, 219, 229, 275, 288, 298], "ζ = 1/2": [52, 58, 85, 86, 139, 144, 216, 219, 227, 274, 290, 294]}, "(ζ, ζ, 0)": {"ζ = 0": [0, 0, 0, 72, 72, 173, 215, 219, 231, 275, 297, 312], "ζ = 1/8*": [30, 33, 55, 79, 82, 169, 212, 219, 232, 276, 291, 309], "ζ = 1/4*": [53, 57, 82, 92, 112, 165, 210, 219, 231, 277, 282, 301], "ζ = 3/8*": [63, 70, 76, 83, 155, 170, 213, 218, 223, 275, 287, 294], "ζ = 1/2": [68, 70, 70, 75, 172, 178, 216, 216, 217, 275, 291, 291]}, "(0, 0, ζ)": {"ζ = 0": [0, 0, 0, 72, 72, 173, 219, 219, 231, 275, 275, 333], "ζ = 1/8*": [15, 15, 30, 71, 71, 167, 219, 219, 233, 275, 275, 333], "ζ = 1/4*": [30, 30, 59, 70, 70, 153, 218, 218, 237, 274, 274, 335], "ζ = 3/8*": [44, 44, 65, 65, 85, 134, 218, 218, 240, 274, 274, 336], "ζ = 1/2": [53, 53, 60, 60, 105, 116, 218, 218, 241, 274, 274, 336]}}, "density_of_states": {"bin_width_cm-1": 20, "percent_of_modes": [0, 2, 9, 16, 8, 1, 3, 7, 4, 0, 17, 8, 0, 8, 14, 2, 0]}, "mean_frequency_cm-1": 173, "mean_frequency_by_element_cm-1": {"Mg": 250, "Mn": 163, "Se": 139}, "debye_temperature_of_the_mean_frequency_K": 332, "widest_gap_cm-1": 33, "branch_groups": [{"branches": 6, "range_cm-1": [0, 178], "kinetic_energy_percent": {"Se": 71, "Mn": 20}}, {"branches": 3, "range_cm-1": [210, 241], "kinetic_energy_percent": {"Mn": 59, "Se": 40}}, {"branches": 3, "range_cm-1": [274, 336], "kinetic_energy_percent": {"Mg": 81, "Se": 17}}], "zero_point_energy_meV_per_atom": 32.2, "vibrational_free_energy_meV_per_atom": {"50 K": 31, "100 K": 27, "200 K": 6, "298 K": -25, "600 K": -163, "1000 K": -405}, "vibrational_entropy_J_per_K_mol_atoms": {"50 K": 4.9, "100 K": 12.9, "200 K": 25.8, "298 K": 34.8, "600 K": 51.6, "1000 K": 64.2}, "isochoric_heat_capacity_J_per_K_mol_atoms": {"50 K": 7.9, "100 K": 15.3, "200 K": 21.5, "298 K": 23.2, "600 K": 24.5, "1000 K": 24.8}, "isochoric_specific_heat_at_298_K_J_per_g_K": 0.392, "mean_on_site_force_constant_N_per_m": {"Mg": 99, "Mn": 104, "Se": 117}, "rms_displacement_along_one_axis_at_298_K_Å": {"Mg": 0.127, "Mn": 0.127, "Se": 0.118}, "rms_displacement_along_one_axis_at_0_K_Å": {"Mg": 0.061, "Mn": 0.052, "Se": 0.047}, "rms_displacement_by_axis_at_298_K_Å": {"Mg": {"c": 0.129, "perpendicular to c": 0.127}, "Mn": {"c": 0.125, "perpendicular to c": 0.127}, "Se": {"c": 0.119, "perpendicular to c": 0.118}}}, "ground_state": {"method": "r²SCAN+rVV10", "program": "dft", "energy_above_hull_meV_per_atom": 29, "magnetic_order": "antiferromagnetic"}, "notes_on_the_results": {"notes": ["The zone's boundary is listed only where a wave doubles the cell. The softest mode there has 68% of its kinetic energy on Se, 18% on Mn and 14% on Mg.", "The forces are those of its calculated antiferromagnetic order at 0 K."]}, "run_times": {"this_property": ["r²SCAN+rVV10 single point (8 atoms, 128 k-points, spin-polarised): 23 s on 4 vCPUs (AMD EPYC).", "r²SCAN+rVV10 single point, 27 runs (spin-polarised): from 10 s (8 atoms, 128 k-points) to 40 s (16 atoms, 64 k-points) on 16 vCPUs, summing to 9.6 min.", "PBEsol+U single point, 2 runs (8 atoms, spin-polarised): 9 s (75 k-points) and 12 s (200 k-points) on 4 vCPUs (AMD EPYC).", "PBEsol+U relaxation (8 atoms, 75 k-points, spin-polarised, 4 steps): 11 s on 4 vCPUs (AMD EPYC).", "PBEsol+U single point with band energies, 2 runs (8 atoms, 200 k-points, spin-polarised): 14 s (bands at 3 k-points) and 33 s (bands at 49 k-points) on 4 vCPUs (AMD EPYC).", "PBEsol+U DFPT permittivity and Born charges with their ground state (8 atoms, 75 k-points, further k-points of its own for the field's response, spin-polarised): 18 s on 16 vCPUs (AMD EPYC).", "phonopy, phonon spectrum and thermal properties from given force constants (4 atoms): 2 s on 4 vCPUs (AMD EPYC).", "phonopy, phonon density of states from given force constants (4 atoms): 2 s on 4 vCPUs (AMD EPYC).", "phonopy, phonon dispersion from given force constants (4 atoms): 2 s on 4 vCPUs (AMD EPYC).", "Together these used 2.8 vCPU-hours."]}}